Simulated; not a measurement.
{"formula": "Ba2BiTeO6", "space_group": "Fm-3m", "property": "optical response and colour of a metal", "method": {"name": "r²SCAN", "program": "dft", "known_error": "In our tests on 21 metals, its reflectance near 633 nm missed the measured one by 4 percentage points in the median, but by 19 to 28 in copper, TiN and AuAl₂, and in an earlier test by 38 in VN."}, "notes": ["The spectrum is that of independent particles, without local fields or spin–orbit coupling. The free electrons' damping isn't calculated, but taken as 0.1 eV. The transitions between bands are smeared by 0.1 eV, and their lifetimes, which would smooth peaks and dips, are left out.", "A reflectance is a flat surface's at normal incidence, and the colour is that of its mirror reflection in daylight. They and ε are means over polarisations. The film is free-standing and has that mean ε, and the sunlight is AM1.5G. The sphere is far smaller than the wavelength, and a value for a range is a mean over photon energy.", "The lowest plasmon is taken as the first energy at which ε₁ rises through zero with an ε₂ under 2, or under 5 if that zero is sharp. The strongest peak of energy loss can lie far higher."], "values": {"unscreened_plasma_energy_of_free_electrons_eV": 3.21, "lowest_plasmon_eV": 1.3, "interband_onset_eV": 2.07, "width_of_clear_window_above_plasmon_eV": 0.76, "reflectance_percent": {"450 nm": 19, "550 nm": 23, "633 nm": 15, "650 nm": 14}, "permittivity_at_633_nm": {"ε1": 5.1, "ε2": 0.59}, "interband_ε2": {"0.5 eV": 0.0, "0.75 eV": 0.0, "1 eV": 0.0, "1.25 eV": 0.0, "1.5 eV": 0.0, "2 eV": 0.62, "3 eV": 3.7, "5 eV": 3.5}, "colour_CIELAB": {"L*": 53, "a*": -8, "b*": 3, "C*": 9}, "sunlight_absorbed_by_an_opaque_piece_percent": 68, "daylight_through_a_10_nm_film_percent": 71, "absorption_of_a_small_sphere_in_water_um2_per_um3": {"400 to 700 nm": 11, "700 to 1350 nm": 20}, "mean_interband_ε2_from_800_to_2500_nm": 0.0}, "structure": {"cell": {"a": 8.678}, "sites": [["Ba", "8c", 0.25, 0.25, 0.25], ["Bi", "4a", 0, 0, 0], ["Te", "4b", 0.5, 0.5, 0.5], ["O", "24e", 0.2651, 0, 0]], "relaxed_in": "r²SCAN", "starting_structure": "a calculated one from the Alexandria database"}, "ground_state": {"method": "r²SCAN", "program": "dft", "energy_above_hull_meV_per_atom": 109, "magnetic_order": "none"}, "notes_on_the_results": {"notes": ["With the transitions between bands, the lowest plasmon lies at 1.30 eV, where the mean ε₁ rises through zero and ε₂, with the free electrons' part, is 0.46.", "Up to 8 eV, the mean ε₂ of the transitions between bands has local peaks of 4.0 at 2.4 eV, 6.5 at 5.3 eV and 5.4 at 6.9 eV. It first reaches 1 at 2.07 eV. It stays under 1 from the plasmon up to 2.07 eV, which is a clear window of 0.76 eV.", "Between 0.5 and 5 eV, a small sphere of it in water absorbs with its most prominent peak at 1.05 eV, where its cross-section for each volume is 126 μm² per μm³ and ε is −3.4 + 0.88i. The sphere's plasmon needs ε₁ near −3.5 and a small ε₂."]}, "run_times": {"this_property": ["r²SCAN single point with independent-particle optics (10 atoms, 7×7×7 k-mesh, 104 bands, k·p interpolation between the k-points): 38 s on 4 vCPUs (Intel Xeon)."]}}